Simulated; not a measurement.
{"formula": "HoGa3", "space_group": "Pm-3m", "property": "orbital make-up of the electronic states", "method": {"name": "r²SCAN, with Löwdin's projections of the states", "program": "our DFT code", "known_error": "In our tests on 61 crystals, our DFT code and VASP agreed within 0.05 eV on a centre and 1 point on a share nine times in ten, but another choice of orbitals often changes a share by 10 to 60% of itself, and typically moves a centre by 0.1 eV, or by 0.3 for an early metal's d and 0.7 for a metal's p."}, "notes": ["Our DFT code projects the states on free atoms' orbitals, made orthogonal by Löwdin's method, and our own script averages over energy, so counts and shares are approximate.", "A shell's centre is the mean energy of the middle 80% of its filled states, over all its element's atoms, and its marks are the means around their 10% and 90% points. Its count includes its share of the bonds, so a formally empty shell has one too.", "Energies are from the Fermi level, and states are counted down to −17 eV. A shell may have gaps between its marks, so its centre is a mean and needn't be a level. Weight in a distant band can pull a mark far out, and the centre too.", "Densities of states are of both spins, and are converged to about 5%, except beside narrow peaks and in dips. Those at the Fermi level are averaged over about 0.1 eV, so beside a steep edge they take in its tail.", "The rest of the states lies in shells that aren't named, such as most elements' outer s, or in no orbital, as between the atoms. Most metals' empty p shells aren't projected on, so their neighbours' counts and shares take in part of that weight.", "The d shell of Ho is wide enough to take in part of the neighbours' states, so its weight in the filled states and at the Fermi level can be too high.", "The remaining notes are on the crystal's structure and ground state.", "A real form can lie above another if it is made at high pressure or temperature. DFT can also misrank two forms, as r²SCAN puts rutile above anatase, and hcp Co above bcc.", "Ho is calculated as trivalent, with its 4f electrons held in the core, so their moment and levels are left out. Its PAW file is pslibrary's, regenerated with an added f projector that was set by agreement with VASP."], "caution": "The crystal's structure or ground state is in some doubt; see the notes after the results.", "structure": {"cell": {"a": 4.216}, "sites": [["Ho", "1a", 0, 0, 0], ["Ga", "3c", 0, 0.5, 0.5]], "relaxed_in": "r²SCAN", "starting_structure": "a measured one from the Crystallography Open Database"}, "values": {"filled_shells": {"Ho 5d": {"electrons_per_atom": 2.5, "centre_eV": -2.77, "lower_mark_eV": -6.8, "upper_mark_eV": -0.5}, "Ga 4s": {"electrons_per_atom": 1.1, "centre_eV": -6.12, "lower_mark_eV": -9.3, "upper_mark_eV": -2.2}, "Ga 4p": {"electrons_per_atom": 1.9, "centre_eV": -3.32, "lower_mark_eV": -8.0, "upper_mark_eV": -0.8}}, "states_at_the_fermi_level_per_eV_per_atom": 0.42, "mean_states_per_eV_per_atom_in_ranges_from_the_fermi_level": {"−1.5 to 0 eV": 0.39, "−0.3 to 0 eV": 0.45, "0 to 0.3 eV": 0.33, "0 to 1.5 eV": 0.36}, "shares_at_the_fermi_level_percent": {"Ga 4p": 48, "Ho 5d": 26, "Ga 4s": 22, "the rest": 4}, "states_at_the_fermi_level_per_eV_per_atom_of_its_element": {"Ho 5d": 0.44, "Ga 4s": 0.12, "Ga 4p": 0.27}}, "ground_state": {"method": "r²SCAN", "program": "our DFT code", "energy_above_hull_meV_per_atom": 24, "magnetic_order_without_4f_moments": "none"}, "notes_on_the_results": {"notes": ["Within 1.5 eV of the Fermi level the density of states, per eV and atom and averaged over about 0.1 eV, is highest (0.66) at the lower end of that range. Within 1.5 eV of the Fermi level it is lowest (0.19) at +0.40 eV.", "The remaining notes are on the crystal's structure and ground state.", "The crystal lies 24 meV per atom above another structure of this formula, one from the Materials Project in space group P6_3/mmc."]}, "run_times": {"this_property": ["Our DFT code, r²SCAN single point with density of states (4 atoms, 9×9×9 k-mesh, 16×16×16 k-mesh for the density of states): 10 s on 4 vCPUs (AMD EPYC)."]}}